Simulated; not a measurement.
{"formula": "PaPuBr6", "space_group": "C2/m", "property": "band gap", "method": {"name": "HSE06, without phonons or spin–orbit coupling", "program": "dft", "known_error": "We have no test on such magnets, and in our tests on four magnetic dioxides of actinides HSE06 missed the measured gap by 0.3 eV on average."}, "notes": ["The least direct gap is taken within one spin.", "HSE06 with spin–orbit coupling isn't set up here for magnets.", "Spin–orbit coupling, which is left out, splits a partly filled f shell, and may change this gap markedly.", "Coordinates of k are in the reciprocal axes of the conventional cell.", "The remaining notes are on the crystal's structure and ground state.", "Few compounds of Pa have been made, so a missing competing phase is likelier than usual.", "A partly filled 5f shell has several states in r²SCAN, and a calculation can end in one that is up to 0.1 eV per atom above the lowest, with another gap and another ranking of the magnetic orders.", "The ground state's moments on protactinium and plutonium are the spins alone, without the orbital moments that spin–orbit coupling brings. The real moments on protactinium and plutonium, and their order, may be quite different, or they may vanish.", "r²SCAN+rVV10 can give a metal moments that are too large, or that the real one lacks, and can choose the wrong order."], "caution": "The crystal's structure or ground state is in some doubt; see the notes after the results.", "values": {"band_gap_eV": 0.59, "gap_type": "indirect", "valence_top_at": "zone-boundary point k = (0.5, 0.5, −0.5)", "conduction_bottom_at": "zone-boundary point k = (0, 1, 0.5)", "least_direct_gap_eV": 0.73, "least_direct_gap_at": "zone-boundary point k = (0, 1, 0.5)", "band_gap_with_spin_orbit_eV": null}, "structure": {"cell": {"a": 7.182, "b": 11.715, "c": 7.154, "beta": 107.12}, "sites": [["Pa", "2a", 0, 0, 0], ["Pu", "2d", 0, 0.5, 0.5], ["Br", "4i", 0.2538, 0, 0.7623], ["Br", "8j", 0.2379, 0.168, 0.2479]], "relaxed_in": "r²SCAN+rVV10", "starting_structure": "a calculated one from the Alexandria database"}, "ground_state": {"method": "r²SCAN+rVV10", "program": "dft", "energy_above_hull_meV_per_atom": 58, "band_gap_eV": 0.0, "band_gap_with_spin_orbit_eV": 0.0, "magnetic_order": "ferromagnetic", "kind_of_order_is_decided_in_this_method": false}, "notes_on_the_results": {"notes": ["Both edges belong to the majority spin.", "The structure was relaxed as a metal's, since r²SCAN+rVV10 leaves it no gap.", "The remaining notes are on the crystal's structure and ground state.", "The magnetic order is undecided, since the lowest states are too close to rank with confidence.", "The magnetic order is in doubt, since the runs that ranked the orders may have filled the orbitals differently.", "r²SCAN puts the filled 5f levels of protactinium and plutonium too high and the empty ones too low, which can close a gap, and then makes its magnetic order unreliable. Such salts are usually insulators, so the real crystal may well have a gap.", "Spin–orbit coupling takes the ground state's density of states at the Fermi level from 0.48 to 0.94 per eV per atom. So large a change may come from a sharp peak, and is then unreliable."]}, "run_times": {"this_property": ["HSE06 single point with band energies, 2 runs (8 atoms, 63 k-points, spin-polarised): 8.0 min (bands at 10 k-points) and 8.3 min (bands at 5 k-points) on 16 vCPUs (Intel Xeon).", "HSE06 single point with band energies (8 atoms, 63 k-points, bands at 10 k-points, spin-polarised): 5.0 min on 32 vCPUs (Intel Xeon).", "PBEsol+U single point, 2 runs (8 atoms, 8 k-points, spin-polarised): 11 to 92 s each on 4 vCPUs (Intel Xeon).", "PBEsol+U search for the lowest filling of the orbitals (8 atoms, 8 k-points, spin-polarised, light settings): 44 s on 4 vCPUs (Intel Xeon).", "Together these used 7.2 vCPU-hours."]}}